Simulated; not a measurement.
{"formula": "CuTi2O2(PO4)2", "space_group": "P2_1/c", "property": "band gap", "method": {"name": "HSE06, without phonons or spin–orbit coupling", "program": "dft", "known_error": "In our tests on nine magnetic oxides of copper, HSE06's gap was always wider than the measured one, by 1.4 eV on average."}, "notes": ["Excitations within a partly filled d shell can absorb light far below this gap.", "Coordinates of k are in the reciprocal axes of the conventional cell.", "The remaining notes are on the crystal's structure and ground state.", "A crystal with this formula and space group has been made, but this one began from another, predicted structure, and needn't have the same arrangement of atoms.", "r²SCAN can choose the wrong magnetic order, or give one to a crystal that really has none."], "caution": "The crystal's structure or ground state is in some doubt; see the notes after the results.", "values": {"band_gap_eV": 4.02, "gap_type": "indirect", "valence_top_at": "Γ", "conduction_bottom_at": "zone-boundary point k = (0.5, 0, −0.5)", "least_direct_gap_eV": 4.1, "least_direct_gap_at": "Γ", "sizes_of_the_largest_moments_within_atomic_spheres_μB": {"Cu": 0.77}}, "structure": {"cell": {"a": 7.257, "b": 7.068, "c": 7.476, "beta": 117.89}, "sites": [["Cu", "2a", 0, 0, 0], ["Ti", "4e", 0.2628, 0.2205, 0.7969], ["P", "4e", 0.251, 0.6328, 0.002], ["O", "4e", 0.0577, 0.7374, 0.3976], ["O", "4e", 0.2246, 0.1534, 0.002], ["O", "4e", 0.2418, 0.5201, 0.1726], ["O", "4e", 0.2502, 0.4994, 0.8405], ["O", "4e", 0.4432, 0.7398, 0.5895]], "relaxed_in": "r²SCAN", "starting_structure": "a calculated one from the Open Quantum Materials Database"}, "ground_state": {"method": "r²SCAN", "program": "dft", "energy_above_hull_meV_per_atom": 0, "band_gap_eV": 1.49, "magnetic_order": "antiferromagnetic", "kind_of_order_is_decided_in_this_method": false}, "notes_on_the_results": {"notes": ["The remaining notes are on the crystal's structure and ground state.", "The magnetic order is undecided, since the lowest states are too close to rank with confidence.", "The gap depends on the order: in r²SCAN and on the same k-points, another state, with a net moment of 1.0 μB per formula unit, has a gap that is 0.08 eV narrower."]}, "run_times": {"this_property": ["HSE06 single point with band energies (30 atoms, 3×3×3 k-mesh, bands at 7 k-points, spin-polarised): 77 s on 16 vCPUs (AMD EPYC)."]}}